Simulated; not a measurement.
{"kind": "a ferroelectric domain wall in a random alloy", "material": "Al₀.₇₅₀Sc₀.₂₅₀N", "phase": "wurtzite (P6₃mc), whose non-polar parent has flat hexagonal layers. That phase is assumed, and needn't be the stable one, nor switch in practice", "condition": "on its own relaxed lattice", "wall": "180° wall on (10-10), the zigzag inversion boundary IDB*", "method": "Plane-wave PAW DFT at 0 K, with no applied field and no zero-point energy, in the DFT code, whose builds are named with the runs below. The main method is r²SCAN+rVV10, on whose forces the structures were relaxed. The periodic cell has 216 sites and two walls, and is 25 Å long. It holds one random arrangement (number 1), with the guests spread evenly over the planes, and its lattice is the single domain's, relaxed in the host's shape. The wall's energy is the mean of four walls, from two cells in which the domains have changed places, so that the alloy's local preference for either domain cancels. One wall was then put at four places, 2.8 Å apart, which climbing elastic bands join, with the wall held flat, so that all the rows of atoms in one plane reverse together. A wall that moves row by row meets lower barriers. The learned potential PET-MAD proposed starts and steps. It relaxed 6 shaken copies of each single domain, 11 of each place of the wall and several starting paths for each band, and DFT tried the lowest. A copy of a single domain in which a row had reversed wasn't counted, though in a rich alloy one can be lower. The values in r²SCAN, PBEsol, LDA and HSE06 are single points on the main method's structures, stretched as each one's lattice of the pure host is, which tend to agree better than separate relaxations would. In a rich alloy the pure host's stretch leaves the other methods under stress. The DFT code's energies are on a shifted 2×2×1 k-mesh, at a cutoff of 540 eV (510 in HSE06). Its search for lower electronic states was on for each of those points, which were closed shells, without spin.", "numerical_checks": "One arrangement in a small cell is only a sample. Along one series of AlScN the wall's energy strayed from a smooth trend by up to about 20%. Barriers hold only for the cell that is named, since in AlN eight lone defects' effects on one changed by 100% of their mean size, on average, in a cell of twice the area.", "series": ["The 180° wall on (10-10), the zigzag inversion boundary IDB*, in AlN alloyed with Sc, in arrangement 1, changing the share of its Al that is replaced", "The 180° wall on (10-10), the zigzag inversion boundary IDB*, in AlN with about 25% of its Al replaced, in arrangement 1, changing the guests"], "lab_check": "No measured barrier or binding energy was found, nor any directly measured wall energy, so those are unchecked. The main method met five of six marks on walls' structure and gap, which were set beforehand. At GaN's (10-10) wall one domain's Ga layers lie 7.5 pm along c from the other's N layers, against a measured 8 ± 1 (7% less), and the wall expands by 4.7 pm, against 0 ± 4, which is the miss (1.7% of the planes' spacing; Labat et al., doi:10.1021/acsnano.5b03857). That plane is lower than (11-20), as is seen. The gap there is unchanged within 0.4%, where luminescence suggests a fall of 0.55% (arXiv:1607.04036). That met its mark only barely, so small changes of a gap shouldn't be trusted. In GaN with 31% Sc, the steps between facing columns are 2% larger for the metals, and 15% smaller for N, than those imaged in a film that its authors modelled at that share (arXiv:2312.08645).", "wall_energy_mJ_per_m2": {"r²SCAN+rVV10": 167, "r²SCAN": 159, "PBEsol": 158, "LDA": 166, "HSE06": 156}, "mean_barrier_of_the_three_steps_in_both_directions_mJ_per_m2": {"r²SCAN+rVV10": 386, "r²SCAN": 386, "PBEsol": 347, "LDA": 365, "HSE06": 380}, "agreement": "The methods agree on the sign of the wall's energy, and span 7% of the largest value. The methods agree on the sign of the mean barrier to one step of the wall, and span 10% of the largest value.", "frame": "The wall lies in the xy plane, with the domain A above it and B below, and a step moves it upwards, so that B grows. From the non-polar parent, A's cations are shifted against its anions towards +x, and B's towards −x, and at a 90° wall both towards +z as well. A row is a line of atoms along x.", "steps": [{"band": 1, "cations_in_the_rows_that_reverse": {"Al": 9, "Sc": 3}, "barrier_upwards_and_downwards_eV": {"r²SCAN+rVV10": [2.119, 2.695], "r²SCAN": [2.135, 2.7], "PBEsol": [1.924, 2.423], "LDA": [1.98, 2.503], "HSE06": [2.101, 2.664]}}, {"band": 2, "cations_in_the_rows_that_reverse": {"Al": 9, "Sc": 3}, "barrier_upwards_and_downwards_eV": {"r²SCAN+rVV10": [2.419, 2.238], "r²SCAN": [2.428, 2.249], "PBEsol": [2.188, 2.025], "LDA": [2.256, 2.085], "HSE06": [2.391, 2.21]}}, {"band": 3, "cations_in_the_rows_that_reverse": {"Al": 9, "Sc": 3}, "barrier_upwards_and_downwards_eV": {"r²SCAN+rVV10": [2.393, 2.081], "r²SCAN": [2.396, 2.081], "PBEsol": [2.162, 1.888], "LDA": [2.245, 1.976], "HSE06": [2.345, 2.024]}}], "in_r²SCAN+rVV10": {"lattice_Å": {"a": 3.222, "c": 4.993}, "shift_between_the_domains_as_a_share_of_the_pure_host's": 0.923, "wall's_area_in_the_cell_Å2": 96.5, "pure_host's_wall_energy_mJ_per_m2": 257, "bonds_and_charges": {"about": "An ion's neighbours are the counter-ions within 1.27 times the mean of its three shortest bonds.", "in_a_single_domain": {"Al": {"ions_by_number_of_neighbours": {"4": 81}, "shortest_mean_longest_bond_Å": [1.849, 1.904, 2.007], "least_and_most_Bader_charge": [2.49, 2.5]}, "N": {"least_and_most_Bader_charge": [-2.5, -1.98]}, "Sc": {"ions_by_number_of_neighbours": {"4": 27}, "shortest_mean_longest_bond_Å": [2.004, 2.071, 2.179], "least_and_most_Bader_charge": [1.86, 1.91]}}, "within_2.9_Å_of_the_walls": {"Al": {"ions_by_number_of_neighbours": {"4": 36}, "shortest_mean_longest_bond_Å": [1.841, 1.897, 2.037], "least_and_most_Bader_charge": [2.49, 2.51]}, "N": {"least_and_most_Bader_charge": [-2.51, -2.17]}, "Sc": {"ions_by_number_of_neighbours": {"4": 11, "5": 1}, "shortest_mean_longest_bond_Å": [2.019, 2.089, 2.604], "least_and_most_Bader_charge": [1.88, 1.92]}}}}, "gap_on_the_k-mesh,_which_misses_Γ,_in_a_single_domain_and_with_the_walls_eV": {"r²SCAN+rVV10": [4.15, 4.07], "HSE06": [5.09, 4.99]}, "structure_in_r²SCAN+rVV10": {"about": "The atoms within 2.9 Å of the plane where the domains were joined, in Å.", "cell": [[9.986, 0.0, 0.0], [0.0, 9.667, 0.0], [-0.01, 1.577, 25.132]], "atoms": ["Al -0.359 6.346 -1.860", "N 2.787 6.575 -1.827", "Al -0.354 -0.018 -1.930", "N 2.601 -0.039 -1.834", "Al -0.344 3.325 -1.880", "N 2.810 3.094 -1.947", "Al 4.679 6.440 -1.828", "N 7.740 6.242 -1.925", "Sc 4.706 0.011 -1.797", "N 7.731 0.117 -1.935", "Al 4.678 3.196 -1.881", "N 7.736 3.263 -1.895", "Al 2.063 8.050 -0.974", "N 0.042 8.027 -0.936", "Al 2.084 1.613 -1.080", "N 0.178 1.634 -1.223", "Sc 2.391 4.807 -0.863", "N 0.243 4.834 -0.870", "Sc 7.396 8.028 -0.922", "N 5.285 7.932 -0.878", "Al 7.246 1.679 -1.009", "N 5.352 1.743 -0.909", "Al 7.067 4.761 -1.006", "N 5.069 4.815 -0.963", "Al 0.283 7.998 1.003", "N 2.193 7.945 0.883", "Sc 0.069 1.653 0.867", "N 2.177 1.744 0.791", "Al 0.374 4.876 1.048", "N 2.283 4.847 1.211", "Al 5.345 8.073 1.002", "N 7.240 8.169 1.128", "Al 5.415 1.632 0.943", "N 7.452 1.624 0.929", "Al 5.235 4.799 0.938", "N 7.132 4.672 0.858", "Sc 2.705 9.709 1.833", "N -0.211 9.552 1.966", "Al 2.799 3.166 1.840", "N -0.287 3.378 1.936", "Al 2.847 6.491 1.892", "N -0.198 6.442 1.910", "Al 7.844 9.713 1.927", "N 4.812 9.715 1.830", "Al 7.829 3.254 1.854", "N 4.697 3.175 1.724", "Sc 7.724 6.351 1.887", "N 4.786 6.457 1.863"]}, "run_times": ["r²SCAN+rVV10 relaxation of the unit cell, with starts or steps proposed by the learned potential PET-MAD, and its Berry phases (4 atoms): 26 s on 8 vCPUs (AMD EPYC).", "r²SCAN+rVV10 relaxations and elastic bands of a clean wall in the DFT code, with starts or steps proposed by the learned potential PET-MAD (36 atoms): 259 s on 8 vCPUs (AMD EPYC).", "r²SCAN+rVV10 single points, with a search for lower electronic states, 2 runs (36 to 216 atoms): 39 to 1,977 s each on 8 vCPUs (AMD EPYC).", "r²SCAN+rVV10 relaxations of the alloy's two single domains, in the DFT code, with starts or steps proposed by the learned potential PET-MAD (216 atoms): 338 s on 8 vCPUs (AMD EPYC).", "r²SCAN+rVV10 relaxations of the alloy with the wall at one place, in the DFT code, with starts or steps proposed by the learned potential PET-MAD, 5 runs (216 atoms): 188 to 275 s each on 8 vCPUs (AMD EPYC).", "r²SCAN+rVV10 elastic bands of one step of the wall, in the DFT code, with starts or steps proposed by the learned potential PET-MAD, 3 runs (216 atoms): 1,311 to 1,709 s each on 8 vCPUs (AMD EPYC).", "r²SCAN relaxation of the unit cell, with starts or steps proposed by the learned potential PET-MAD, and its Berry phases (4 atoms): 22 s on 8 vCPUs (AMD EPYC).", "r²SCAN single points, with a search for lower electronic states (216 atoms): 1,508 s on 8 vCPUs (AMD EPYC).", "PBEsol relaxation of the unit cell, with starts or steps proposed by the learned potential PET-MAD, and its Berry phases (4 atoms): 20 s on 8 vCPUs (AMD EPYC).", "PBEsol single points, with a search for lower electronic states (216 atoms): 365 s on 8 vCPUs (AMD EPYC).", "LDA relaxation of the unit cell, with starts or steps proposed by the learned potential PET-MAD, and its Berry phases (4 atoms): 17 s on 8 vCPUs (AMD EPYC).", "LDA single points, with a search for lower electronic states (216 atoms): 339 s on 8 vCPUs (AMD EPYC).", "HSE06 relaxation of the unit cell, with starts or steps proposed by the learned potential PET-MAD (4 atoms): 19 s on 8 vCPUs (AMD EPYC).", "HSE06 single points, with a search for lower electronic states (216 atoms): 162 s on one H200."]}